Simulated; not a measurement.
{"formula": "Sr3CoFe2O9", "space_group": "C2/m", "property": "band gap", "method": {"name": "HSE06, without phonons or spin–orbit coupling", "program": "dft", "known_error": "In our tests HSE06 and r²SCAN disagreed on which magnets are half-metals, as on Co₂MnSi and Co₂FeSi, and we have no test of one spin's gap against measurement."}, "notes": ["HSE06 exaggerates a metal's splitting of the spins, and can make a half-metal of one that really has no such gap, or no moments.", "The calculation keeps the crystal's symmetry, so it could miss a gap that needs orbitals or charges to order, or atoms to pair.", "The remaining notes are on the crystal's structure and ground state.", "r²SCAN+U can choose the wrong magnetic order, or give one to a crystal that really has none.", "With a U, an order of the d orbitals can distort a crystal far more than it really does."], "caution": "The crystal's structure or ground state is in some doubt; see the notes after the results.", "values": {"band_gap_eV": 0.0, "gap_of_one_spin_eV": 1.71, "sizes_of_the_largest_moments_within_atomic_spheres_μB": {"Fe": 3.37, "Co": 2.7, "O": 0.22}}, "structure": {"cell": {"a": 9.408, "b": 5.467, "c": 6.664, "beta": 90.92}, "sites": [["Sr", "2a", 0, 0, 0], ["Sr", "4i", 0.3348, 0, 0.3335], ["Co", "2c", 0, 0, 0.5], ["Fe", "4i", 0.3336, 0, 0.8335], ["O", "2b", 0, 0.5, 0], ["O", "4e", 0.25, 0.25, 0], ["O", "4i", 0.1528, 0, 0.6656], ["O", "8j", 0.092, 0.2579, 0.331]], "relaxed_in": "r²SCAN+U (U = 2.3 eV on Co and 2.5 eV on Fe)", "starting_structure": "a calculated one from the Alexandria database"}, "ground_state": {"method": "r²SCAN+U", "program": "dft", "energy_above_hull_meV_per_atom": 21, "band_gap_eV": 0.0, "magnetic_order": "ferromagnetic"}, "notes_on_the_results": {"notes": ["It is a half-metal in HSE06: the minority spin has a gap of 1.71 eV, with the Fermi level about 0.8 eV above the gap's lower edge.", "In r²SCAN+U it is a half-metal too.", "The remaining notes are on the crystal's structure and ground state.", "The crystal's relaxation began in space group P-3m1 with 15 atoms in the primitive cell, and didn't keep that symmetry.", "The crystal comes out as a metal with its U, which suits insulators: a U favours moments, and an order of charges or orbitals that would open a gap can be missed."]}, "run_times": {"this_property": ["HSE06 single point with band energies, 2 runs (15 atoms, 90 k-points, bands at 11 k-points, spin-polarised): 62 to 82 s each on 16 vCPUs (AMD EPYC).", "PBEsol+U single point, 6 runs (15 atoms, 18 k-points, spin-polarised): 8 to 12 s each on 4 vCPUs (AMD EPYC), summing to 57 s.", "PBEsol+U search for the lowest filling of the orbitals (15 atoms, 18 k-points, spin-polarised, light settings): 74 s on 4 vCPUs (AMD EPYC).", "Together these used 47 vCPU-minutes."]}}